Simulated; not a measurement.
{"formula": "SrSnWO6", "space_group": "P-31c", "property": "electric field gradients and quadrupole couplings", "method": {"name": "r²SCAN", "program": "dft", "known_error": "In our tests on 74 crystals, 83 quadrupole couplings of various elements lay typically 10% from the measured ones, and within 25% four times in five, though small ones can be far off."}, "notes": ["The gradients are for atoms at rest. Vzz is the tensor's principal value of largest size. A coupling is the size of eQVzz/h, for the isotope's tabulated quadrupole moment Q (Stone, IAEA, INDC(NDS)-0833, 2021).", "Spin–orbit coupling is left out, which can move the gradients at and beside Sn and W. In our tests it moved some heavy elements' by next to nothing, and Bi's in Bi₂Se₃ by over half.", "We haven't compared a gradient at W with measurement, so the known error doesn't cover it.", "The remaining notes are on the crystal's structure and ground state.", "In a wide-gap oxide of Ti, V, Nb, Ta, Mo or W, the gap in r²SCAN is typically 0 to 15% below the measured edge of absorption, by our tests."], "values": {"sites": {"Sr": {"Vzz_1e21_V_per_m2": -0.86, "asymmetry": 0.0, "isotope": "87Sr", "quadrupole_coupling_size_MHz": 6.31, "highest_NQR_line_MHz": 1.05}, "Sn": {"Vzz_1e21_V_per_m2": 2.26, "asymmetry": 0.0}, "W": {"Vzz_1e21_V_per_m2": 4.03, "asymmetry": 0.0}, "O": {"Vzz_1e21_V_per_m2": 3.25, "asymmetry": 0.57, "Vzz_axis": "at 52° to its shortest bond (to W)", "isotope": "17O", "quadrupole_coupling_size_MHz": 2.01, "highest_NQR_line_MHz": 0.572}}}, "structure": {"cell": {"a": 5.341, "c": 10.559}, "sites": [["Sr", "2b", 0, 0, 0], ["Sn", "2c", "1/3", "2/3", 0.25], ["W", "2d", "2/3", "1/3", 0.25], ["O", "12i", 0.0185, 0.3915, 0.6463]], "relaxed_in": "r²SCAN", "starting_structure": "a calculated one from the Alexandria database"}, "ground_state": {"method": "r²SCAN", "program": "dft", "energy_above_hull_meV_per_atom": 128, "magnetic_order": "none"}, "notes_on_the_results": {"notes": ["By Löwdin's projections, O's p orbital along the axis of Vzz holds 1.61 electrons, and the two across it 1.68 each on average. These counts move charge from anions to cations, so they compare only between sites with like neighbours, and to about 0.03 electron. In our tests an imbalance of under 0.2 electron followed the gradient poorly."]}, "run_times": {"this_property": ["r²SCAN single point with electric field gradients (18 atoms, 196 k-points): 14 s on 4 vCPUs (AMD EPYC).", "r²SCAN single point (18 atoms, 196 k-points): 20 s on 4 vCPUs (AMD EPYC).", "Together these used 2.3 vCPU-minutes."]}}